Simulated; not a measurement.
{"subject": "Diffusion of one Cr adatom on Si(111), with one CH₃ on each top Si atom", "series": ["Adatoms on Si(111), with one CH₃ on each top Si atom, in which the adatom changes"], "substrate": "The cell has C₉H₃₆Si₅₄ and one adatom, in 11.53 × 11.53 Å at 120°, and is 26.4 Å high. The slab was cut from the bulk crystal, with 3 bilayers and an H-capped back. The lowest bilayer and its H are held. Its lattice constants are r²SCAN+rVV10's. The clean slab was relaxed in each semilocal method, also from one random shake, which found nothing lower by over 0.02 eV.", "method": {"r²SCAN+rVV10": "Plane-wave PAW in the DFT code, with a cutoff of 510 eV (the middle of a smooth one), 2 × 2 k-points centred on Γ, Gaussian smearing of 0.01 eV extrapolated to zero, and a dipole correction. Spin is collinear, with a free moment. Each site and saddle is converged to 0.03 eV/Å on DFT's own forces, and each saddle's DFT curvature along its path is negative or nearly zero, unless a doubt says otherwise. Forces had an SCF tolerance of 1e-6 eV an atom, which is looser than the default. Each energy had the default, and the program's search for lower electronic states.", "rev-vdW-DF2": "Converged in the same way in the same cell, with a cutoff of 510 eV. Its points began at r²SCAN+rVV10's, and it had no search of its own for other sites or paths.", "PBEsol": "Converged in the same way in the same cell, with a cutoff of 510 eV. Its points began at r²SCAN+rVV10's, and it had no search of its own for other sites or paths.", "HSE06+D3(BJ)": "Single points on r²SCAN+rVV10's structures, at 510 eV, with the search for lower electronic states. D3 has its published weights, under which its coefficients can jump along a path, so the barriers are HSE06's without it. Only each route's highest saddle was repeated.", "search": "The learned potential PET-OMat-S v1.0.0, corrected to this case's 267 r²SCAN+rVV10 points, proposed the structures. From 8 unlike places it found 72 sites and traced 72 paths between sites. Exchange with the surface's atoms isn't covered. Those counts may include copies that differ only by a turn of a methyl group. Every energy here is DFT's, but which sites a saddle joins, and the stability of each point in other directions, rest on that corrected potential. Routes that stop at a minimum beneath the surface weren't sought.", "left_out": "The energies have no zero-point or thermal part, and no spin–orbit coupling. The cell is neutral, and the surface has no defects but those named."}, "known_errors": ["Against 87 measured barriers on flat faces, mostly of metals, r²SCAN+rVV10's median error is 26% (0.08 eV), more often too high than too low, which misses our mark of 20%. Between cases that share an adatom or a substrate and differ by over 0.1 eV, it has the right order in 169 of 186 pairs, with a mean error of 47% of the mean difference. The measurements have errors too, and those of different laboratories sometimes differ severalfold. Only 9 of them aren't on metals (Ge(001), Si(001), TiO2(110), graphene), and there the median error is 31% (0.09 eV), or 26% in PBEsol.", "Against 26 measured adsorption energies of metal atoms, nearly all on metals, r²SCAN+rVV10's median error is 26% (0.53 eV; always guessing the measured median gives 15%), and it binds too strongly in 21. That misses our mark of 10%.", "A harder search from other starts, begun on another potential, was made for 19 random cases of this sort (4 slower ones, on the less symmetric faces above all, had not ended, and may do worse). It changed 1 of 18 barriers by over 0.03 eV (+0.12 eV), and 3 more had a value in only one of the searches. Rearranged structures are only met by chance, and it met one over 0.1 eV below the usual search's lowest in 4 of those cases. In one its lowest site was 0.1 eV (3%) lower.", "Thicker or wider slabs of this sort weren't tried with an adatom."], "meanings": "An adsorption energy is from the clean slab and the free atom, and is negative where the atom binds. A barrier for hopping is the highest saddle on the lowest route that was found from the adatom's lowest site to a copy of it, less that site's energy. A structure counts as rearranged, and not as a site, if an atom of the slab has left its place, or if the adatom lies over 2 Å below where it would touch the slab from above (by covalent radii). The capping C isn't counted in that height, so a site may lie between the caps or under them. At a site no such C has come off the slab. Hydrogen isn't counted in that height, and at a site the hydrogens may have turned, and one may have left its atom, by up to 4.2 Å.", "doubts": ["Some of these results are doubtful; see the notes after them."], "energies_eV": {"adsorption energy at the search's lowest site": {"r²SCAN+rVV10": -0.185, "rev-vdW-DF2": -0.178, "HSE06+D3(BJ)": -0.286}, "adsorption energy in a structure with a surface bond to H opened": {"r²SCAN+rVV10": -0.142, "rev-vdW-DF2": -0.25}}, "not_found": ["r²SCAN+rVV10 has no barrier for hopping in the easiest direction, as its search ended with no route whose site and highest saddle it had both matched to converged ones.", "The adsorption energy isn't given in PBEsol, as it only repeated the leading method's site, and has a lower one of its own."], "agreement_between_methods": ["The adsorption energy spans 0.108 eV among these 3 methods, or 50% of their mean size.", "The adsorption energy in a structure with a surface bond to H opened spans 0.108 eV among these 2 methods, or 55% of their mean size.", "They agree on the sign of each energy that more than one of them gives."], "sites_and_saddles_in_r²SCAN+rVV10": {"lowest site": {"nearest_neighbours_A": "2 H at 2.83, 1 H at 2.84, 1 H at 3.33, 2 H at 3.34, 2 C at 3.55, 1 C at 3.56", "height_over_the_clean_slab's_outermost_atom_A": 2.38, "most_displaced_atom_of_the_slab_but_any_H_that_keeps_its_bond": "Si, by 0.01 Å", "adatom's_Bader_charge_e": 0.08, "adatom's_Hirshfeld_moment_muB": 5.74, "cell's_moment_muB": 6.0, "highest_filled_and_lowest_empty_level_at_the_sampled_k_points_from_the_vacuum_eV": {"r²SCAN+rVV10": [-3.94, -2.99], "HSE06+D3(BJ)": [-4.38, -2.81]}, "atoms_around_the_adatom_A": "Cr 0.00 0.00 0.00; H -0.60 1.40 -2.39; H -0.90 -1.23 -2.39; H 1.52 -0.17 -2.39; H -2.32 -0.18 -2.38; H 1.02 2.10 -2.38; H 1.32 -1.93 -2.38; C -1.92 -1.11 -2.77; C 0.01 2.22 -2.77; C 1.93 -1.11 -2.77; H -2.52 -1.93 -2.38; H -0.40 3.15 -2.38; H 2.94 -1.22 -2.38"}, "structure with a surface bond to H opened": {"found": "Apart from the search, by a relaxation that began with the atom inside such a bond. Here one C–H bond has gone from 1.09 to 2.79 Å, with that H 1.65 Å from the adatom. Any other method relaxed this structure.", "nearest_neighbours_A": "1 H at 1.65, 1 C at 2.05", "height_over_the_clean_slab's_outermost_atom_A": 0.97, "most_displaced_atom_of_the_slab_but_any_H_that_keeps_its_bond": "H, by 2.41 Å, with its neighbours 1 Cr at 1.65 Å", "adatom's_Hirshfeld_moment_muB": 3.88, "atoms_around_the_adatom_A": "Cr 0.00 0.00 0.00; H 0.89 0.11 1.39; C 1.57 -0.08 -1.31; H -1.56 -0.95 -1.16; H -1.77 0.87 -1.09; H 2.14 0.80 -0.98; H 2.13 -0.95 -0.97; C -2.20 -0.09 -1.42; H 0.27 2.47 -1.00; H 0.07 -2.51 -0.98; H -3.15 -0.23 -0.90; Si 1.48 -0.08 -3.19; H -1.38 3.11 -0.95; C -0.39 3.26 -1.37; C -0.40 -3.42 -1.36; H -1.41 -3.48 -0.95; H 2.45 3.11 -0.94; Si -2.34 -0.08 -3.34"}}, "clean_surface": {"band_edges_on_a_Γ_centred_3x3_mesh_from_the_vacuum_eV": {"r²SCAN+rVV10": [-3.96, -2.72], "HSE06+D3(BJ)": [-4.23, -2.56]}, "the_same_at_the_k_points_of_the_adatom's_runs,_which_can_miss_the_edges": {"r²SCAN+rVV10": [-3.96, -2.73], "HSE06+D3(BJ)": [-4.23, -2.56]}}, "free_atom": {"moment_muB": {"r²SCAN+rVV10": 6.0, "rev-vdW-DF2": 6.0, "PBEsol": 6.0, "HSE06+D3(BJ)": 6.0}}, "notes_on_the_results": {"doubts": ["The search's lowest site opens no bond of the surface's caps. A separate start, with the atom inside one of the surface's bonds to H, ended with one C–H bond open, 0.04 eV higher in r²SCAN+rVV10. In rev-vdW-DF2 it's over 0.05 eV lower. That is only a local minimum, and other such structures, which can be far lower, weren't sought.", "The search in r²SCAN+rVV10 stopped at its limit of paths or time, with rival routes untraced, so a barrier may be too high."]}, "run_times": ["r²SCAN+rVV10 relaxation of a clean slab (99 atoms): 86 s on 16 vCPUs (AMD EPYC).", "search for sites and paths on the learned potential PET-OMat-S v1.0.0 (100 atoms): 16,601 s on 8 vCPUs (AMD EPYC).", "r²SCAN+rVV10 single points that steer the search in the DFT code, 24 runs (100 atoms): 106 to 538 s each on 16 vCPUs (AMD EPYC, Intel Xeon).", "search for sites and paths on the learned potential PET-OMat-S v1.0.0, corrected to the DFT points so far, 10 runs (100 atoms): 7,010 to 18,452 s each on 16 vCPUs (AMD EPYC, Intel Xeon).", "r²SCAN+rVV10 single points that steer the search in the DFT code, 21 runs (100 atoms): 12 to 34 s each on one H100.", "r²SCAN+rVV10 points that settle a minimum, and its search for lower states, in the DFT code, 10 runs (100 atoms): 54 to 126 s each on one H100.", "r²SCAN+rVV10 points that settle a saddle, and its search for lower states, in the DFT code, 9 runs (100 atoms): 27 to 192 s each on one H100.", "r²SCAN+rVV10 single point of a clean slab, with the search for lower states, in the DFT code (99 atoms): 66 s on 16 vCPUs (AMD EPYC).", "r²SCAN+rVV10 states of a free atom in the DFT code (1 atoms): 31 s on 8 vCPUs (AMD EPYC).", "r²SCAN+rVV10 single point of a clean slab, for its band edges, in the DFT code (99 atoms): 8 s on one H200.", "rev-vdW-DF2 relaxation of a clean slab, 2 runs (99 atoms): 27 to 141 s each on 16 vCPUs (AMD EPYC).", "rev-vdW-DF2 points that settle a minimum, and its search for lower states, in the DFT code, 2 runs (100 atoms): 35 to 80 s each on one H100.", "PBEsol relaxation of a clean slab, 2 runs (99 atoms): 20 to 105 s each on 16 vCPUs (AMD EPYC, Intel Xeon).", "PBEsol points that settle a minimum, and its search for lower states, in the DFT code, 2 runs (100 atoms): 71 to 78 s each on one H100.", "rev-vdW-DF2 single point of a clean slab, with the search for lower states, in the DFT code (99 atoms): 82 s on 16 vCPUs (AMD EPYC).", "rev-vdW-DF2 states of a free atom in the DFT code (1 atoms): 26 s on 8 vCPUs (AMD EPYC).", "PBEsol single point of a clean slab, with the search for lower states, in the DFT code (99 atoms): 137 s on 16 vCPUs (Intel Xeon).", "PBEsol states of a free atom in the DFT code (1 atoms): 13 s on 8 vCPUs (AMD EPYC).", "HSE06+D3(BJ) single point of a clean slab, with the search for lower states, in the DFT code (99 atoms): 576 s on 32 vCPUs (AMD EPYC 9755).", "HSE06+D3(BJ) states of a free atom in the DFT code (1 atoms): 27 s on 8 vCPUs (AMD EPYC).", "HSE06+D3(BJ) single point of a clean slab, for its band edges, in the DFT code (99 atoms): 78 s on 32 vCPUs (AMD EPYC 9755).", "HSE06+D3(BJ) single points, with the search for lower states, in the DFT code (100 atoms): 41 s on one H100."]}